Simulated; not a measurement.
{"formula": "Y2O2S", "space_group": "P-3m1", "property": "point defect", "of": {"defect": "O on S's site"}, "method": {"name": "HSE06 supercell at one k-point, with the atoms held where r²SCAN left them after a search in PBEsol, and corrected for its size", "program": "VASP 6.6.1, with our DFT code for the band gap and the permittivities, and pydefect 0.10.1 for the correction", "known_error": "This sort of defect wasn't checked systematically, but donors' levels deeper than 0.1 eV were 0.3 eV from measured ones on average, and anion vacancies' 0.5 eV; it binds localised holes less deeply than our study in r²SCAN, by up to 2 eV in the widest gaps."}, "notes": ["Charges from +2 to −2 were calculated, in a supercell of 60 atoms whose images lie 10.1 Å apart. There, at one mean-value k-point, away from Γ, VASP relaxed 18 defect structures with PBEsol, and then, with r²SCAN, the best at each charge that the defect held. A relaxation stops, often at its first step in the second functional, once it is predicted to gain under 4 meV more in the first or 8 meV in the second, and that gain is counted. One that runs out of steps may have up to 50 meV left. The size correction (after Kumagai and Oba) uses a static permittivity of 13.1 to 13.6 by axis.", "An electron that might trap itself beside it wasn't sought. Only the nearest neighbours are listed, so longer bonds may be left out.", "The remaining notes are on the crystal's structure and ground state.", "The gap in r²SCAN is typically 20 to 30% too narrow, by our tests."], "caution": "Some of these results are doubtful; see the notes after them.", "values": {"host_band_gap_eV": 4.14, "stable_charges": [0, -1], "transition_levels": [{"charges": "0/-1", "above_valence_band_eV": 4.14, "below_conduction_band_eV": 0.0}]}, "structure": {"cell": {"a": 3.792, "c": 6.6}, "sites": [["Y", "2d", "1/3", "2/3", 0.2831], ["O", "2d", "1/3", "2/3", 0.6292], ["S", "1a", 0, 0, 0]], "relaxed_in": "r²SCAN", "starting_structure": "a calculated one from the Materials Project"}, "ground_state": {"method": "r²SCAN", "program": "our DFT code", "energy_above_hull_meV_per_atom": 0, "magnetic_order": "none"}, "notes_on_the_results": {"notes": ["VASP then ran HSE06 on four of the defect's structures and on the perfect cell, with the atoms held. Those are the states that were stable in r²SCAN or might become so, and the hybrid hasn't tested any other charge. The valence-band top is the perfect cell's highest level, moved by r²SCAN's step from its k-point to the true top, and the gap of 4.1 eV is HSE06's by our DFT code.", "As the Fermi level rises through the gap, the defect's charge goes from 0 to −1. (0/−1) lies 4.14 eV above the valence-band top and 0.00 eV below the conduction-band bottom. No positive state was found to be stable in the gap (though the crossing (+1/0) lies only 0.39 eV inside the valence band).", "Counting from the valence-band top, the study from r²SCAN's energies, in the same gap, has (+1/0) at 0.02 eV; (0/−1) at 4.10 eV. That study's energy at a charge of +1 isn't plain r²SCAN's, whose self-interaction tends to spread a carrier. The trapped hole's energy is taken from its orbital, as calculated in the same structure without that carrier.", "At a charge of 0, it has 3 Y at 2.31 Å and 3 O at 2.85 Å, where S had 6 Y at 2.88 Å and 6 O at 3.28 Å (of which 3 Y are now 3.44 Å away and 3 O are now 3.76 Å away), and lies 0.7 Å off the site. At a charge of −1, with one unpaired electron and 77% of the atoms' spin on three Y, it has 3 Y at 2.24 Å and 3 O at 2.79 Å, where S had 6 Y at 2.88 Å and 6 O at 3.28 Å (of which 3 Y are now 3.51 Å away and 3 O are now 4.05 Å away), and lies 0.9 Å off the site.", "The level (0/−1) lies so near the conduction-band bottom that the charge −1 may not be stable. HSE06 often makes so wide a gap too narrow, by a few tenths of an eV or, in the widest, by over 2 eV, so levels may lie further from one edge or both than is given, and one just inside the true gap may be missed."]}, "run_times": {"this_property": ["Our DFT code, r²SCAN single point (5 atoms, 144 k-points): 5 s on 4 vCPUs (Intel Xeon).", "Our DFT code, HSE06 single point with band energies (5 atoms, 75 k-points, bands at 3 k-points): 10 s on 16 vCPUs (AMD EPYC).", "Our DFT code, r²SCAN single point with band energies (5 atoms, 288 k-points, bands at 4 k-points): 6 s on 4 vCPUs (AMD EPYC).", "Our DFT code, r²SCAN DFPT Γ-point phonons, permittivity and Born charges with their ground state (5 atoms, 144 k-points, further k-points of its own for the field's response): 19 s on 4 vCPUs (AMD EPYC).", "pydefect, finite-size charge corrections, 28 runs: 2 to 7 s each on 4 vCPUs, summing to 76 s.", "Its runs, timed or not, include those on the perfect crystal, and the semilocal search for the defect's structures."]}}